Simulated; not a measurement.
{"formula": "Pu2H2IBr3", "space_group": "P3m1", "property": "refractive index and optical absorption", "method": {"name": "r²SCAN+rVV10 by independent particles, moved to HSE06's gap, without excitons, local fields, phonons or spin–orbit coupling", "program": "dft", "known_error": "We have no test on magnets, and in our tests on 54 other crystals with direct gaps over 1.2 eV, it missed the refractive index measured below the gap by 3% on average."}, "notes": ["Spin–orbit coupling, which is left out, splits a partly filled f shell, and may change the gap and this spectrum markedly.", "The onsets share the error of HSE06's gap. We have no test on such magnets, and in our tests on four magnetic dioxides of actinides HSE06 missed the measured gap by 0.3 eV on average.", "The remaining notes are on the crystal's structure and ground state.", "A partly filled 5f shell has several states in r²SCAN, and a calculation can end in one that is up to 0.1 eV per atom above the lowest, with another gap and another ranking of the magnetic orders.", "r²SCAN puts the filled 5f levels of plutonium too high and the empty ones too low, so the real gap may be much wider than r²SCAN's, as it was by 1.5 to 2 eV in our tests of three dioxides. Spin–orbit coupling, which is left out, splits the 5f bands of plutonium, and may change the band gap markedly.", "r²SCAN+rVV10 can choose the wrong magnetic order, or give one to a crystal that really has none."], "caution": "Some of these results are doubtful; see the notes after them.", "values": {"refractive_index_at_long_wavelengths": 2.07, "electronic_permittivity": 4.27, "refractive_index_at_589_nm": 2.13, "refractive_index_at_589_nm_by_polarisation": {"across c": 2.16, "along c": 2.07}, "birefringence_at_long_wavelengths": 0.094, "birefringence_at_589_nm": 0.139, "abbe_number": 19, "onset_of_direct_absorption_at_1_per_μm_eV": 3.01, "onset_above_band_gap_eV": 0.31, "onset_of_direct_absorption_at_10_per_μm_eV": 3.2, "direct_absorption_at_589_nm_per_μm": 0, "efficiency_of_an_ideal_solar_cell_0.5_μm_thick_by_direct_absorption_percent": 3.9}, "structure": {"cell": {"a": 3.972, "c": 14.331}, "sites": [["Pu", "1a", 0, 0, 0], ["Pu", "1a", 0, 0, 0.4835], ["H", "1b", "1/3", "2/3", 0.485], ["H", "1c", "2/3", "1/3", 0.9971], ["I", "1b", "1/3", "2/3", 0.8472], ["Br", "1b", "1/3", "2/3", 0.1337], ["Br", "1c", "2/3", "1/3", 0.3493], ["Br", "1c", "2/3", "1/3", 0.618]], "relaxed_in": "r²SCAN+rVV10", "starting_structure": "a calculated one from the Open Quantum Materials Database"}, "ground_state": {"method": "r²SCAN+rVV10", "program": "dft", "energy_above_hull_meV_per_atom": 3, "magnetic_order": "antiferromagnetic", "kind_of_order_is_decided_in_this_method": false}, "notes_on_the_results": {"notes": ["Every transition is moved up by 2.45 eV, which makes the least direct gap 2.94 eV, as in HSE06. The band gap in HSE06 is 2.71 eV, and without phonons nothing is absorbed between the two.", "The transition across r²SCAN+rVV10's least direct gap is forbidden or nearly so: its Kane energy 2|p|²/m is under 0.01 eV. No transition at that point up to 3.0 eV higher has a mean Kane energy of 1 eV.", "Some polarisation reaches 1 per μm at 2.96 eV, and at 3.10 eV all of them do, a spread of 0.14 eV. By axis, it is first reached at 3.01 eV across c and 2.96 eV along c. In between, the strongest absorption falls back to 1.0 per μm, at 3.00 eV.", "Up to 10 eV, the mean ε₂, smoothed by 0.1 eV, has a peak of 1.5 at 3.3 eV.", "Sunlight (AM1.5G) offers 3.9 mA/cm² above the band gap of 2.71 eV, of which a film 500 nm thick on a mirror, with no reflection at its front, absorbs 1.8 by direct transitions. With only the radiative loss of a perfect absorber with that gap, a film's efficiency would be 3.9%. That is as uncertain as the absorption near the edge.", "The shift exceeds the gap that it corrects, so the strength of the absorption near the edge is uncertain. Where that absorption is strong, the index is uncertain too, even at long wavelengths. In a magnet one shift for all transitions is crude, and those within an ion's own shell, which colour many such crystals, are missing. Its magnetic order, with its orbitals, has less symmetry than the given structure, and so adds to any difference between polarisations. Domains, or warmth, would average that part out. Local fields would lower the index and the absorption most for light polarised perpendicular to its layers. In our tests on four layered semiconductors, that index less the one within the layers was 0.2 to 0.6 too high, so a large birefringence may be half the real one, and a small one many times too small or of the wrong sign. With Pu, spin–orbit coupling could lower the edge by anything from almost nothing to about 1.2 eV, and no value from this spectrum is corrected for that. If p, d or f levels of Pu and I form a band edge, spin–orbit coupling mixes them, which can brighten a weak or forbidden transition, though not one that parity forbids, and can shrink the spread between polarisations. r²SCAN+rVV10 misplaces the f levels of Pu, so the transitions from or to them are unreliable.", "The order of its spins splits polarisations that the given structure makes alike, so the spread of the onsets is unsure, and the birefringence may owe something to that order.", "The remaining notes are on the crystal's structure and ground state.", "The ground state's moments on plutonium are the spins alone, without the orbital moments that spin–orbit coupling brings. The real moments on plutonium, and their order, may be quite different, or they may vanish.", "The magnetic order is undecided, since the lowest states are too close to rank with confidence.", "The gap depends on the order: in r²SCAN+rVV10 and on the same k-points, another state, with a net moment of 5.0 μB per formula unit, has a gap that is 0.18 eV narrower.", "In its magnetic order, a distortion shifts atoms by up to 0.02 Å, which is averaged out in the structure that is given."]}, "run_times": {"this_property": ["HSE06 single point with band energies, 2 runs (16 atoms, 30 k-points, bands at 7 k-points, spin-polarised): 12 to 53 min each on 16 vCPUs (AMD EPYC).", "PBEsol+U single point, 2 runs (16 atoms, 8 k-points, spin-polarised): 74 s to 3.4 min each on 4 vCPUs (Intel Xeon).", "PBEsol+U search for the lowest filling of the orbitals (16 atoms, 8 k-points, spin-polarised, light settings): 13 min on 4 vCPUs (Intel Xeon).", "r²SCAN+rVV10 single point with independent-particle optics, 2 runs (16 atoms, 144 k-points, spin-polarised): 3.4 min (1 k-point for the optics, 69 empty bands) and 17 min (120 empty bands, k·p interpolation between the k-points) on 16 vCPUs (AMD EPYC).", "Together these used 24 vCPU-hours."]}}